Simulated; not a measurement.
{"formula": "URu2Si2", "space_group": "I4/mmm", "property": "relaxed structure and formation energy", "method": {"name": "r²SCAN", "program": "dft", "known_error": "On compounds of Pa to Cm in our tests, with or without rVV10, it missed over 50 measured formation enthalpies by 0.07 to 0.08 eV per atom and 147 volumes by 2.2% on average."}, "notes": ["A learned potential took the relaxation's first steps, and DFT finished it. No distortion of lower symmetry was looked for, except any that an order of spins or orbitals brings, so the crystal may be unstable against one.", "The values with spin–orbit coupling rest on a further run, with no atom moved and the spins started along c. All the others leave it out. With Pa to Cm we haven't tested the coupling's effect on the formation energy, which can differ much between functionals.", "The hull is built from a list of measured and predicted phases of these elements, in the same method. Most of those were relaxed by a learned potential and then loosely by DFT, which in a few left the potential's cell as it was.", "In our tests the cohesive energies of 22 transition metals missed by 0.4 eV per atom on average, and a compound carries its elements' errors in proportion.", "In our tests the cohesive energies of Th to Cm missed by up to 1 eV per atom.", "The states at the Fermi level are averaged over about 0.1 eV.", "The formation energy is relative to α-U, hcp Ru and diamond Si.", "Our list of phases has no other structure of this formula, so none was compared.", "A partly filled 5f shell has several states in r²SCAN, and a calculation can end in one that is up to 0.1 eV per atom above the lowest, with another gap and another ranking of the magnetic orders. In our tests, r²SCAN's volumes for metals with moments on uranium ran from 4% too small to 7% too large.", "The moments on uranium are the spins alone, without the orbital moment, which opposes the spin and is usually as large or larger. The real moments on uranium, and their order, may be quite different, and in many such metals they vanish.", "Uranium has no stable isotope, so this crystal is radioactive.", "DFT can miss strong correlation in the 5f bands of uranium, so the real states at the Fermi level may be quite different.", "r²SCAN can give a metal moments that are too large, or that the real one lacks, and can choose the wrong order."], "caution": "Some of these results are doubtful; see the notes after them.", "structure": {"cell": {"a": 4.165, "c": 9.554}, "sites": [["U", "2a", 0, 0, 0], ["Ru", "4d", 0, 0.5, 0.25], ["Si", "4e", 0, 0, 0.3702]], "relaxed_in": "r²SCAN", "before_relaxation": {"source": "a measured one from the Crystallography Open Database", "space_group": "I4/mmm", "cell": {"a": 4.13, "c": 9.6}, "sites": [["U", "2a", 0, 0, 0], ["Ru", "4d", 0, 0.5, 0.25], ["Si", "4e", 0, 0, 0.371]]}}, "values": {"formation_energy_eV_per_atom": -0.828, "energy_above_hull_meV_per_atom": 0, "cohesive_energy_eV_per_atom": 6.31, "band_gap_eV": 0.0, "states_at_fermi_level_per_eV_per_atom": 0.49, "unenhanced_sommerfeld_coefficient_mJ_per_K2_per_mol_of_atoms": 1.15, "density_g_per_cm3": 9.95, "volume_Å3_per_atom": 16.57, "magnetic_order": "ferromagnetic", "kind_of_order_is_decided_in_this_method": false, "net_moment_μB_per_formula_unit": 2.33, "formation_energy_with_spin_orbit_eV_per_atom": -0.836, "band_gap_with_spin_orbit_eV": 0.0, "states_at_fermi_level_with_spin_orbit_per_eV_per_atom": 0.57, "dimensions_of_bonding": 3, "is_polar": false, "nearest_neighbours_Å": {"Ru–Si": 2.38, "U–Ru": 3.17}, "neighbours": {"U": "8 Ru at 3.17 Å and 8 Si at 3.20 Å [2 more Si at 3.54 Å]", "Ru": "4 Si at 2.38 Å, 4 Ru at 2.94 Å and 4 U at 3.17 Å", "Si": "4 Ru at 2.38 Å, 1 Si at 2.48 Å and 4 U at 3.20 Å [1 more U at 3.54 Å]"}, "lowest_mixture_of_other_formulas": [{"formula": "U4Ru7Si6", "space_group": "Im-3m", "share_of_atoms": 0.68, "formation_energy_eV_per_atom": -0.705, "structure_is_by_analogy": true}, {"formula": "U2Ru3Si5", "space_group": "C2/c", "share_of_atoms": 0.2, "formation_energy_eV_per_atom": -0.712, "structure_is_from": "the Materials Project"}, {"formula": "RuSi", "space_group": "P2_13", "share_of_atoms": 0.12, "formation_energy_eV_per_atom": -0.66, "structure_is_from": "the Materials Project"}], "energy_above_that_mixture_meV_per_atom": -127}, "measured": ["Measured at an unlisted temperature: a = 4.130 Å and c = 9.600 Å (Burlet et al., Journal of Magnetism and Magnetic Materials 108, 202, 1992; COD 1539916). The relaxed volume is 1.2% larger. In the measured cell, the relaxed fractional coordinates put every atom within 0.01 Å of its measured place.", "Measurements find no magnetic order (with a hidden order of unknown kind below 17.5 K; quoted by Knafo et al., Nature Communications, 2016).", "The measured highest Raman-active phonon that isn't an LO mode is 434 cm⁻¹, at 300 K, by Raman scattering, on a single crystal (Buhot et al., arXiv:1410.3101, 2014).", "The measured superconducting critical temperature is about 1.4 K, from the zero of resistivity, on single crystals (Matsuda et al., arXiv:1109.1953, 2011).", "The measured Sommerfeld coefficient is about 65 mJ/K² per mole of formula units, in the hidden-order phase, from the specific heat (quoted by Hassinger et al., arXiv:1010.1288, 2010).", "The measured elastic constants are C₁₃ = 112.8 GPa and C₆₆ = 140.6 GPa, at about 20 K, by resonant ultrasound spectroscopy, on a single crystal (Ghosh et al., arXiv:1903.00552, 2019).", "The measured elastic constant C₃₃ is 313 GPa, at a low temperature, from ultrasonic speeds of sound (quoted by Yokoyama et al., arXiv:cond-mat/0311199, 2003).", "The measured elastic constants are C₁₁ = 268 GPa, C₄₄ = 97.2 GPa and C₆₆ = 126 GPa, at 4.2 K, from the speed of ultrasound, on a single crystal (Yanagisawa, arXiv:1312.3084, 2013).", "Measured: Sommerfeld coefficient 36 mJ/(K²·mol of atoms) (paramagnetic state).", "Measured: Sommerfeld coefficient 36 mJ/(K²·mol of atoms).", "Measured: Sommerfeld coefficient 10 mJ/(K²·mol of atoms) (below the 17.5 K transition).", "Measured: band gap 0 eV (a metal, no gap).", "Measured: density 10.1 g/cm³ (body-centred tetragonal).", "Measured: volume 16.37 Å³/atom (diffraction).", "Measured: volume 17.16 Å³/atom (diffraction)."], "notes_on_the_results": {"notes": ["The relaxed crystal is itself among the listed phases, one from the Materials Project, and the Materials Project or the COD lists a sample in its space group.", "The magnetic order is undecided, since the lowest states are too close to rank with confidence."]}, "run_times": {"relaxation_and_ground_state": ["r²SCAN single point, 7 runs: from 9 s (5 atoms, 128 k-points, spin-polarised) to 44 s (5 atoms, 1,152 k-points, spin-polarised) on 4 vCPUs, summing to 3.0 min.", "r²SCAN single point, 5 runs (spin-polarised): from 15 s (10 atoms, 256 k-points, light settings) to 50 s (10 atoms, 576 k-points) on 16 vCPUs, summing to 2.6 min.", "r²SCAN relaxation (5 atoms, 512 k-points, spin-polarised, 6 steps): 57 s on 4 vCPUs (AMD EPYC).", "r²SCAN relaxation, 2 runs (spin-polarised, 4 steps): 53 s (10 atoms, 240 k-points) and 85 s (20 atoms, 120 k-points) on 16 vCPUs (AMD EPYC).", "r²SCAN single point with band energies (5 atoms, 1,152 k-points, bands at 284 k-points, spin-polarised): 13 s on 16 vCPUs (AMD EPYC).", "r²SCAN single point with density of states (5 atoms, 243 k-points, 1,944-point k-mesh for the density of states, spin-polarised): 17 s on 4 vCPUs (AMD EPYC).", "r²SCAN+SOC single point with density of states (5 atoms, 243 k-points, 1,944-point k-mesh for the density of states): 20 s on 16 vCPUs (AMD EPYC).", "Together these used 1.7 vCPU-hours."]}}